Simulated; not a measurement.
{"formula": "Tl3VO4", "space_group": "Imm2", "property": "infrared spectrum", "method": {"name": "r²SCAN, from the harmonic vibrations at Γ and the Born charges", "program": "dft", "known_error": "In our tests of r²SCAN on 200 measured infrared and Raman lines of 41 crystals, half of the frequencies were within 1.6% and nine in ten within 7%, soft ones worst, but no intensity was compared with a measurement."}, "notes": ["By symmetry, the optical modes are 3A2, seen in Raman spectra alone; and 7A1 + 5B1 + 6B2, seen in both Raman and infrared spectra.", "Only a few kinds of bond are examined in naming a mode's motion, so it may also stretch others.", "The lines are at their harmonic, transverse frequencies. Stability away from Γ wasn't calculated. Intensities are areas, averaged over directions and for a mole of the formula as it's written. A relative one has the largest as 100, and is null where symmetry forbids the line. Brackets give the direction of the field that is absorbed. Only the main shares of the kinetic energy are given.", "The values leave out spin–orbit coupling.", "The remaining notes are on the crystal's structure and ground state.", "A real form can lie above another if it is made at high pressure or temperature. DFT can also misrank two forms, as r²SCAN puts rutile above anatase, and hcp Co above bcc.", "In our tests on thirteen oxides of pentavalent V, the gap in r²SCAN was from 13% narrower than the measured one to 30% wider, and more often wider.", "With spin–orbit coupling a gap in r²SCAN is usually too narrow, so it needn't be nearer the real one than the gap without."], "caution": "Some of these results are doubtful; see the notes after them.", "structure": {"cell": {"a": 5.881, "b": 8.235, "c": 6.497}, "sites": [["Tl", "2a", 0, 0, 0], ["Tl", "4d", 0, 0.2351, 0.4724], ["V", "2b", 0, 0.5, 0.9577], ["O", "4c", 0.2545, 0, 0.311], ["O", "4d", 0, 0.3289, 0.1058]], "relaxed_in": "r²SCAN", "starting_structure": "a calculated one from the Materials Project"}, "values": {"infrared_active_lines": 18, "strongest_line_cm-1": 726, "its_intensity_km_per_mol": 2340, "total_intensity_km_per_mol": 7458, "highest_polar_longitudinal_frequency_cm-1": 845, "lines": [{"frequency_cm-1": 25, "symmetry": "B2 (∥ b)", "relative_intensity": 0, "raman_active": true, "kinetic_energy": "Tl 76%, O 23%"}, {"frequency_cm-1": 45, "symmetry": "A2", "relative_intensity": null, "raman_active": true, "kinetic_energy": "Tl 96%"}, {"frequency_cm-1": 48, "symmetry": "B2 (∥ b)", "relative_intensity": 3, "raman_active": true, "kinetic_energy": "Tl 72%, O 22%"}, {"frequency_cm-1": 51, "symmetry": "B1 (∥ a)", "relative_intensity": 0, "raman_active": true, "kinetic_energy": "Tl 97%"}, {"frequency_cm-1": 58, "symmetry": "A1 (∥ c)", "relative_intensity": 0, "raman_active": true, "kinetic_energy": "Tl 100%"}, {"frequency_cm-1": 84, "symmetry": "A1 (∥ c)", "relative_intensity": 0, "raman_active": true, "kinetic_energy": "Tl 99%"}, {"frequency_cm-1": 87, "symmetry": "B2 (∥ b)", "relative_intensity": 8, "raman_active": true, "kinetic_energy": "Tl 46%, O 35%, V 20%"}, {"frequency_cm-1": 100, "symmetry": "B1 (∥ a)", "relative_intensity": 15, "raman_active": true, "kinetic_energy": "O 58%, V 27%", "motion": "shifts VO₄ groups"}, {"frequency_cm-1": 108, "symmetry": "A2", "relative_intensity": null, "raman_active": true, "kinetic_energy": "O 96%", "motion": "turns VO₄ groups"}, {"frequency_cm-1": 118, "symmetry": "B1 (∥ a)", "relative_intensity": 3, "raman_active": true, "kinetic_energy": "O 95%", "motion": "turns VO₄ groups"}, {"frequency_cm-1": 121, "symmetry": "B2 (∥ b)", "relative_intensity": 7, "raman_active": true, "kinetic_energy": "O 71%, Tl 22%"}, {"frequency_cm-1": 133, "symmetry": "A1 (∥ c)", "relative_intensity": 17, "raman_active": true, "kinetic_energy": "O 45%, V 38%, Tl 17%", "motion": "shifts VO₄ groups"}, {"frequency_cm-1": 296, "symmetry": "A1 (∥ c)", "relative_intensity": 0, "raman_active": true, "kinetic_energy": "O 95%", "motion": "bends VO₄ groups"}, {"frequency_cm-1": 299, "symmetry": "A2", "relative_intensity": null, "raman_active": true, "kinetic_energy": "O 100%", "motion": "bends VO₄ groups"}, {"frequency_cm-1": 339, "symmetry": "A1 (∥ c)", "relative_intensity": 1, "raman_active": true, "kinetic_energy": "O 87%", "motion": "bends VO₄ groups"}, {"frequency_cm-1": 344, "symmetry": "B1 (∥ a)", "relative_intensity": 0, "raman_active": true, "kinetic_energy": "O 75%, V 25%", "motion": "bends VO₄ groups"}, {"frequency_cm-1": 345, "symmetry": "B2 (∥ b)", "relative_intensity": 0, "raman_active": true, "kinetic_energy": "O 79%, V 21%", "motion": "bends VO₄ groups"}, {"frequency_cm-1": 726, "symmetry": "B1 (∥ a)", "relative_intensity": 100, "raman_active": true, "kinetic_energy": "O 60%, V 40%", "motion": "stretches V–O antisymmetrically"}, {"frequency_cm-1": 753, "symmetry": "A1 (∥ c)", "relative_intensity": 68, "raman_active": true, "kinetic_energy": "O 64%, V 36%", "motion": "stretches V–O antisymmetrically"}, {"frequency_cm-1": 760, "symmetry": "B2 (∥ b)", "relative_intensity": 94, "raman_active": true, "kinetic_energy": "O 61%, V 39%", "motion": "stretches V–O antisymmetrically"}, {"frequency_cm-1": 833, "symmetry": "A1 (∥ c)", "relative_intensity": 2, "raman_active": true, "kinetic_energy": "O 99%", "motion": "stretches V–O symmetrically"}]}, "ground_state": {"method": "r²SCAN", "program": "dft", "energy_above_hull_meV_per_atom": 7, "magnetic_order": "none"}, "notes_on_the_results": {"notes": ["The second strongest line, at 760 cm⁻¹, is 94% as strong as the strongest, so a small error could make them change places.", "The Born charges, as means over directions and each element's atoms, are 1.96 for Tl, 3.98 for V and −2.47 for O. A line's dipole needn't follow from the mean Born charges, since their principal values run from −4.79 to −1.06 for O.", "The remaining notes are on the crystal's structure and ground state.", "The crystal lies 7 meV per atom above another structure of this formula, one from our own calculations in space group P6_3."]}, "run_times": {"this_property": ["r²SCAN DFPT Γ-point phonons, permittivity and Born charges with their ground state (8 atoms, 108 k-points, further k-points of its own for the field's response): 24 s on 16 vCPUs (AMD EPYC).", "r²SCAN DFPT Γ-point phonons with their ground state (8 atoms, 384 k-points): 49 s on 16 vCPUs (AMD EPYC).", "Together these used 19 vCPU-minutes."]}}